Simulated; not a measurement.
{"formula": "CaSb2O4", "space_group": "C2/m", "property": "electronic permittivity and Born charges", "method": {"name": "HSE06 perturbation theory, with the ions held, on the structure from r²SCAN+rVV10", "program": "dft", "known_error": "In our tests of HSE06 on 19 crystals without moments, the electronic permittivity was typically 2% from the measured one, and at worst 35% too low."}, "notes": ["The indices and the reflectance, at normal incidence, hold well below the gap and above the vibrations, and the polarisability is by Clausius and Mossotti's relation. A single permittivity is a mean over directions, and the single index and the reflectance follow from the mean electronic permittivity. The principal indices are listed lowest first, and the birefringence is their spread.", "Tensors have x along a and y in the plane of a and b, and a Born tensor is that of the atom at its site's listed position, with a row for each direction of the field. An element's sites are numbered in the structure's order.", "The structure's stability wasn't tested in HSE06.", "The values leave out spin–orbit coupling.", "The remaining notes are on the crystal's structure and ground state.", "The gap in r²SCAN+rVV10 is typically 20 to 30% too narrow, by our tests."], "caution": "Some of these results are doubtful; see the notes after them.", "values": {"electronic_permittivity": 4.17, "refractive_index": 2.04, "principal_refractive_indices": [1.929, 2.025, 2.164], "birefringence": 0.235, "reflectance_below_the_gap": 0.117, "electronic_polarisability_Å3_per_formula_unit": 14.0, "electronic_permittivity_tensor": [[3.72, 0, 0], [0, 4.68, 0], [0, 0, 4.1]], "born_charges_e": [{"site": "Ca", "mean": 2.5, "tensor": [[2.68, 0, 0.27], [0, 2.41, 0], [0.13, 0, 2.4]]}, {"site": "Sb1", "mean": 3.29, "tensor": [[2.37, 0, 0], [0, 4.7, 0], [0.04, 0, 2.8]]}, {"site": "Sb2", "mean": 3.38, "tensor": [[2.41, 0, -0.02], [0, 4.64, 0], [-0.02, 0, 3.1]]}, {"site": "O1", "mean": -2.61, "tensor": [[-1.17, 0, 0.46], [0, -4.26, 0], [0.23, 0, -2.4]]}, {"site": "O2", "mean": -1.89, "tensor": [[-2.74, 0, -0.4], [0, -1.52, 0], [0.22, 0, -1.42]]}, {"site": "O3", "mean": -2.04, "tensor": [[-2.64, 0, -0.34], [0, -1.62, 0], [-0.87, 0, -1.85]]}, {"site": "O4", "mean": -2.63, "tensor": [[-0.92, 0, 0.03], [0, -4.35, 0], [0.27, 0, -2.63]]}]}, "structure": {"cell": {"a": 18.975, "b": 4.083, "c": 5.958, "beta": 96.84}, "sites": [["Ca", "4i", 0.2413, 0, 0.2537], ["Sb", "4i", 0.0986, 0, 0.8411], ["Sb", "4i", 0.4127, 0, 0.708], ["O", "4i", 0.1007, 0, 0.1866], ["O", "4i", 0.2, 0, 0.8623], ["O", "4i", 0.3137, 0, 0.5929], ["O", "4i", 0.4046, 0, 0.0474]], "relaxed_in": "r²SCAN+rVV10", "starting_structure": "a guess, made by putting other elements into another crystal's structure, and relaxing or resizing it with learned potentials"}, "ground_state": {"method": "r²SCAN+rVV10", "program": "dft", "energy_above_hull_meV_per_atom": 16, "magnetic_order": "none"}, "notes_on_the_results": {"notes": ["Those differ slightly, which adds to the error of any difference between the runs, and can by itself fail a check.", "The field's k-mesh was a little too coarse. So HSE06's response is corrected by two thirds of the change that r²SCAN shows from that mesh to a converged one, since HSE06's electronic permittivity changed by about that share in our tests. Uncorrected, the mean electronic permittivity is 4.10.", "Light that passes straight through the layers has indices of 2.023 and 2.164, which differ by 0.141.", "The remaining notes are on the crystal's structure and ground state.", "Learned potentials relaxed some other structures of this formula and put them higher, and DFT didn't calculate them, so one may still be lower."]}, "run_times": {"this_property": ["HSE06 single point (14 atoms, 15 k-points): 10 s on 16 vCPUs (Intel Xeon).", "HSE06 DFPT permittivity and Born charges with their ground state (14 atoms, 15 k-points): 5.3 min on 16 vCPUs (Intel Xeon).", "r²SCAN DFPT permittivity and Born charges with their ground state (14 atoms, 15 k-points): 36 s on 16 vCPUs (Intel Xeon).", "r²SCAN DFPT permittivity and Born charges with their ground state (14 atoms, 48 k-points, further k-points of its own for the field's response): 22 s on 16 vCPUs (Intel Xeon).", "Together these used 1.7 vCPU-hours."]}}